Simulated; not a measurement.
{"formula": "CeSb", "space_group": "Fm-3m", "property": "altermagnetism and spin splitting", "method": {"name": "r²SCAN+rVV10", "program": "dft", "known_error": "Its classing of a given order agreed with a second analysis for all 137 antiferromagnets in our tests, so it is as sure as the calculated order and structure."}, "notes": ["In the calculated order, spins are opposed in half of the Ce–Ce pairs at 4.56 Å and in all at 6.45 Å. The real crystal's pattern can be another.", "The values leave out spin–orbit coupling.", "The remaining notes are on the crystal's structure and ground state.", "r²SCAN leaves the 4f electron of trivalent Ce at the Fermi level, which can make an insulator a metal. A partly filled 4f shell has several states in r²SCAN, and a calculation can end in one that is up to 0.1 eV per atom above the lowest.", "r²SCAN+rVV10 can give a metal moments that are too large, or that the real one lacks, and can choose the wrong order."], "caution": "The crystal's structure or ground state is in some doubt; see the notes after the results.", "values": {"is_altermagnet": false, "largest_spin_moment_within_a_sphere_μB": 1.02}, "measured": ["Measured: ordered moment 2.06 μB (NaCl structure, for Ce).", "Measured: ordered moment 2 μB (magnetically ordered phases, for Ce, quoted from earlier experiments)."], "structure": {"cell": {"a": 6.451}, "sites": [["Ce", "4a", 0, 0, 0], ["Sb", "4b", 0.5, 0.5, 0.5]], "relaxed_in": "r²SCAN+rVV10", "starting_structure": "a calculated one from the Materials Project"}, "ground_state": {"method": "r²SCAN+rVV10", "program": "dft", "energy_above_hull_meV_per_atom": 0, "magnetic_order": "antiferromagnetic", "kind_of_order_is_decided_in_this_method": false}, "notes_on_the_results": {"notes": ["It isn't an altermagnet, since a translation takes one spin's atoms to the other's, which makes the two spins' bands the same at every k-point. None of the orders that were searched is one.", "The remaining notes are on the crystal's structure and ground state.", "The magnetic order is undecided, since the lowest states are too close to rank with confidence."]}}